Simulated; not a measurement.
{"material": "amorphous SiO₂/largely crystalline HfO₂ with an oxide layer of Tm, at 3.6×10¹⁴ cations/cm²", "family": "thinner and thicker dipole layers between amorphous silica and largely crystalline hafnia", "design": {"dopant": "Tm", "codopant": null, "share": 50, "cations": 4}, "added_cations_1e14_per_cm2": {"Tm": 3.63}, "method": "Learned potentials made this structure. NEP89 quenched the two films, and PET-MAD relaxed them, and then, with every mass set to 25 u, melted the middle of the stack at 5000 K, held it at 3200 K for 4.5 ps, cooled it to 1400 K in 9 ps and then to 100 K, and relaxed it. r²SCAN in our DFT code at 500 eV (PAW, Γ point, dipole correction) then relaxed it for up to 12 steps, towards 0.12 eV/Å. Atoms tagged 0 stayed where the potentials put them, and those tagged 2 moved as one body. The undoped stacks' and crystalline oxides' values were calculated beforehand in our DFT code, with the same PAW files. A threshold shift is the vacuum step of a blank, which is the same stack with a layer of HfO₂, less this stack's. The learned potential is poor for open 4f shells, so it melted Lu in place of Tm, and only the DFT relaxation tells the two apart. There Tm is trivalent, with its 4f electrons held in the core, so their levels are left out of the gap. The blank's layer has as many cations as this one. What HSE06 adds to the blank is taken from a blank with eight. No cell was tested for whether bonds still join the silica to the hafnia.", "check_against_measurements": "At this dose the method failed its check. With La, Al and Y, mean shifts from the blank were 0.165 V off, where predicting no shift gives 0.166, though the three came out in the measured order. From the stack with no layer, which wasn't the check's zero, they were 0.05 V off. The measured values were interpolated or scaled from other doses, and the other elements and quantities are unchecked at this one. No measured shift was compared for Tm.", "limits": "There is no silicon channel, gate metal or fixed charge, and the layer was put at the interface by hand. The potentials have no explicit long-range electrostatics. PET-MAD's energies favour large dipoles more than r²SCAN's do, so it probably exaggerates differences between layers. The slab's free faces can set its gap. The melt's height is fixed by an assumed volume for each oxide, which the added thickness mostly repeats.", "note": "This is one small glass. Its step scatters from glass to glass by 0.6 to 1.2 V, depending on the layer, so only the mean of many is a prediction. A state's shares are as our DFT code divides it among the atoms, and another division would give other shares.", "caution": "Some of these results are doubtful; see the notes after them.", "zero_of_the_shifts": "The blank only adds HfO₂ to HfO₂, which should shift nothing, yet its vacuum step lies 0.21 ± 0.05 V from that of the stack with no layer, for an unknown cause. So the zero of these shifts is unsure by about that much, and those from the blank were mostly more negative than the measured ones. This layer's mean shift is negative from the blank and positive from the stack with no layer, so the calculation doesn't show which way it moves a threshold.", "threshold_shift_of_all_cells_V": {"mean": -0.012, "standard_error": 0.068, "cells": 128, "mean_from_the_stack_with_no_layer": 0.201}, "r2SCAN": {"vacuum_step_hafnia_less_silica_eV": -1.272, "slab_gap_eV": 4.121, "highest_filled_state_shares": {"O": 0.95, "Si": 0.0, "Hf": 0.04, "Tm": 0.0}, "lowest_empty_state_shares": {"O": 0.54, "Si": 0.04, "Hf": 0.18, "Tm": 0.25}, "threshold_shift_V": -0.238, "largest_force_left_eV_per_angstrom": 0.052, "dopants": {"Tm": {"effective_coordination_number": 4.45, "oxygen_bond_angstrom": 2.179, "share_of_its_oxygens_on_Si": 0.6, "share_of_its_oxygens_on_Hf": 0.53}}, "Si_O_Si_bridges": 39, "oxygens_on_one_Si": 18, "O_O_bonds": 0}, "structure_from_the_learned_potentials": {"cell_angstrom": [10.5, 10.5, 28.0], "elements": "O O O O O O Si O Si Si Si O O O O O Si Si Si O O O O O O Si Si Si O O O Si O O O O Si O O O O Si O O O O Si Si O O Si Si O O Si O O O O O Si Si Si Si O O O Si O O O Si O O Hf O O Hf O Hf O O O Hf O Hf O O O O Hf O Hf Hf Hf Hf O O O O O O Hf O O O Hf O Hf O O O O Hf O O Hf Hf O O O Hf O O Hf O Hf O O O Hf Hf O O O Hf Hf O O O O Hf O O Tm O O Tm O Tm O Tm O O", "tags": "1011100110110100010100100110001000010111100100001000111100111110010101012111221222212211122121112112112221111211222212122112211221112212211122211111111111", "positions_angstrom": [[7.797, 2.502, 10.014], [5.072, 6.774, 6.515], [5.753, 4.21, 9.633], [8.601, 4.826, 15.89], [4.488, 7.03, 13.036], [7.881, 7.636, 6.178], [1.552, 8.604, 6.52], [4.848, 8.263, 15.494], [4.2, 4.798, 9.665], [4.148, 9.952, 6.353], [7.189, 8.648, 9.721], [4.208, 6.029, 10.745], [2.979, 3.093, 6.422], [2.626, 2.21, 13.646], [3.766, 5.393, 8.245], [9.77, 1.144, 8.609], [4.413, 2.364, 6.654], [10.078, 8.344, 17.932], [8.202, 1.289, 9.013], [3.221, 3.686, 10.26], [1.189, 4.68, 8.004], [5.832, 3.13, 6.346], [9.585, 9.458, 12.199], [2.469, 7.542, 7.385], [9.342, 5.638, 5.456], [0.984, 6.773, 11.532], [2.139, 0.671, 13.913], [9.357, 4.074, 5.903], [6.7, 7.83, 8.369], [0.802, 9.751, 7.384], [1.155, 6.53, 9.929], [0.252, 5.694, 8.865], [4.373, 0.968, 5.805], [9.897, 6.681, 7.864], [2.63, 5.498, 5.922], [7.634, 4.956, 11.344], [3.447, 0.871, 8.807], [8.216, 7.474, 10.344], [0.606, 9.982, 10.056], [3.758, 0.71, 10.428], [9.944, 6.395, 11.945], [7.42, 2.819, 6.625], [1.883, 1.278, 8.623], [6.019, 2.949, 11.93], [0.444, 3.66, 5.815], [4.423, 2.023, 8.242], [1.805, 4.212, 6.547], [0.62, 0.262, 8.623], [6.394, 6.58, 16.963], [3.784, 10.035, 7.945], [9.432, 7.019, 6.324], [6.34, 7.835, 6.792], [1.296, 0.629, 15.279], [9.557, 5.074, 9.764], [8.778, 6.03, 10.837], [2.062, 5.928, 12.368], [8.34, 2.939, 5.217], [7.462, 1.465, 7.559], [6.523, 9.896, 16.773], [1.31, 0.32, 12.536], [6.864, 3.675, 10.665], [7.74, 3.476, 15.822], [3.693, 5.812, 12.272], [3.541, 6.37, 6.97], [8.438, 3.956, 7.301], [7.799, 10.198, 9.464], [2.795, 9.296, 5.647], [6.665, 2.234, 13.305], [5.598, 9.187, 6.227], [6.02, 8.839, 10.793], [0.24, 7.899, 5.781], [0.574, 9.689, 11.638], [7.757, 3.095, 20.764], [1.217, 0.962, 18.116], [2.424, 6.576, 18.741], [9.543, 9.783, 17.369], [7.756, 10.096, 20.765], [3.918, 1.341, 21.262], [3.402, 3.376, 16.977], [1.253, 6.59, 22.357], [7.801, 1.343, 22.722], [10.285, 6.592, 20.963], [10.284, 3.092, 20.965], [7.564, 2.924, 18.668], [2.548, 4.841, 22.733], [1.253, 3.09, 22.357], [1.182, 8.316, 18.26], [3.5, 1.464, 19.16], [8.939, 1.358, 19.1], [7.8, 4.842, 22.72], [6.508, 3.09, 22.352], [3.688, 8.4, 19.146], [9.17, 4.841, 21.249], [2.161, 3.014, 18.475], [5.145, 10.26, 15.326], [7.588, 10.235, 18.587], [0.107, 1.341, 22.778], [6.392, 4.84, 18.921], [3.494, 10.21, 13.868], [5.361, 1.34, 22.783], [6.59, 8.35, 18.882], [7.74, 1.257, 12.625], [1.254, 10.09, 22.358], [0.106, 4.842, 22.779], [2.507, 6.594, 20.776], [6.431, 1.317, 18.751], [10.433, 4.989, 16.785], [1.191, 5.062, 18.433], [2.675, 10.248, 18.618], [10.283, 10.09, 20.966], [6.448, 3.483, 16.814], [9.136, 0.353, 14.983], [5.031, 10.09, 20.97], [6.507, 6.589, 22.351], [2.548, 1.344, 22.734], [5.36, 8.339, 22.782], [7.697, 6.419, 18.616], [9.171, 1.341, 21.25], [1.267, 5.239, 15.446], [2.506, 3.095, 20.774], [7.758, 6.594, 20.764], [4.927, 4.8, 17.459], [3.954, 4.386, 12.949], [2.548, 8.343, 22.731], [3.92, 8.34, 21.26], [9.06, 8.246, 19.203], [5.098, 8.268, 17.553], [5.36, 4.84, 22.782], [7.8, 8.342, 22.719], [8.932, 4.79, 18.948], [10.293, 1.097, 16.564], [8.27, 10.12, 13.484], [0.106, 8.339, 22.779], [5.031, 3.09, 20.97], [9.591, 6.964, 17.208], [6.508, 10.089, 22.352], [9.171, 8.34, 21.249], [8.551, 2.335, 16.679], [6.355, 9.338, 13.72], [3.901, 10.039, 17.036], [5.032, 6.59, 20.968], [3.918, 4.84, 21.261], [2.506, 10.097, 20.775], [3.613, 4.779, 19.148], [3.751, 2.444, 11.776], [0.564, 3.032, 17.001], [5.544, 1.471, 14.162], [5.812, 6.627, 14.79], [4.712, 5.054, 15.404], [4.696, 9.03, 12.294], [3.828, 6.598, 17.379], [2.893, 4.023, 14.913], [1.417, 8.309, 11.861], [7.386, 3.322, 14.249]]}, "structure_after_r2SCAN": {"cell_angstrom": [10.5, 10.5, 28.0], "elements": "O O O O O O Si O Si Si Si O O O O O Si Si Si O O O O O O Si Si Si O O O Si O O O O Si O O O O Si O O O O Si Si O O Si Si O O Si O O O O O Si Si Si Si O O O Si O O O Si O O Hf O O Hf O Hf O O O Hf O Hf O O O O Hf O Hf Hf Hf Hf O O O O O O Hf O O O Hf O Hf O O O O Hf O O Hf Hf O O O Hf O O Hf O Hf O O O Hf Hf O O O Hf Hf O O O O Hf O O Tm O O Tm O Tm O Tm O O", "tags": "1011100110110100010100100110001000010111100100001000111100111110010101012111221222212211122121112112112221111211222212122112211221112212211122211111111111", "positions_angstrom": [[7.844, 2.56, 9.946], [5.072, 6.774, 6.515], [5.848, 4.306, 9.418], [8.338, 5.059, 15.608], [4.371, 7.198, 12.839], [7.881, 7.636, 6.178], [1.552, 8.604, 6.52], [4.629, 8.461, 15.273], [4.27, 4.763, 9.61], [4.148, 9.952, 6.353], [7.2, 8.659, 9.703], [4.23, 6.012, 10.656], [2.979, 3.093, 6.422], [2.341, 2.396, 13.556], [3.766, 5.393, 8.245], [9.77, 1.144, 8.609], [4.413, 2.364, 6.654], [9.842, 8.537, 17.676], [8.202, 1.289, 9.013], [3.371, 3.596, 10.208], [1.189, 4.68, 8.004], [5.832, 3.13, 6.346], [9.456, 9.442, 12.125], [2.469, 7.542, 7.385], [9.342, 5.638, 5.456], [0.945, 6.808, 11.53], [1.901, 0.839, 13.803], [9.357, 4.074, 5.903], [6.7, 7.83, 8.369], [0.802, 9.751, 7.384], [1.132, 6.559, 9.927], [0.252, 5.694, 8.865], [4.373, 0.968, 5.805], [9.897, 6.681, 7.864], [2.63, 5.498, 5.922], [7.61, 5.007, 11.275], [3.447, 0.871, 8.807], [8.24, 7.504, 10.314], [0.575, 9.935, 10.016], [3.765, 0.613, 10.436], [9.917, 6.399, 11.939], [7.42, 2.819, 6.625], [1.883, 1.278, 8.623], [5.966, 3.048, 11.691], [0.444, 3.66, 5.815], [4.423, 2.023, 8.242], [1.805, 4.212, 6.547], [0.62, 0.262, 8.623], [6.168, 6.806, 16.75], [3.784, 10.035, 7.945], [9.432, 7.019, 6.324], [6.34, 7.835, 6.792], [1.075, 0.738, 15.166], [9.561, 5.07, 9.754], [8.777, 6.053, 10.802], [2.045, 5.946, 12.33], [8.34, 2.939, 5.217], [7.462, 1.465, 7.559], [6.314, 10.12, 16.541], [1.091, 0.431, 12.433], [6.887, 3.752, 10.506], [7.514, 3.686, 15.588], [3.685, 5.878, 12.166], [3.541, 6.37, 6.97], [8.438, 3.956, 7.301], [7.795, 10.214, 9.465], [2.795, 9.296, 5.647], [6.56, 2.32, 13.052], [5.598, 9.187, 6.227], [6.01, 8.848, 10.745], [0.24, 7.899, 5.781], [0.452, 9.702, 11.603], [7.534, 3.302, 20.507], [0.986, 1.209, 17.934], [2.171, 6.787, 18.491], [9.318, 9.988, 17.156], [7.533, 10.303, 20.508], [3.695, 1.548, 21.005], [3.175, 3.606, 16.72], [1.03, 6.798, 22.1], [7.577, 1.55, 22.465], [10.062, 6.8, 20.706], [10.061, 3.299, 20.708], [7.324, 3.131, 18.42], [2.324, 5.048, 22.476], [1.03, 3.298, 22.1], [0.942, 8.5, 18.002], [3.292, 1.674, 18.895], [8.729, 1.569, 18.826], [7.577, 5.05, 22.463], [6.284, 3.297, 22.094], [3.445, 8.619, 18.9], [8.947, 5.049, 20.992], [1.945, 3.229, 18.228], [4.948, 10.421, 15.086], [7.37, 10.434, 18.341], [-0.116, 1.548, 22.52], [6.166, 5.044, 18.678], [3.284, 10.429, 13.689], [5.138, 1.547, 22.526], [6.355, 8.572, 18.653], [7.634, 1.312, 12.429], [1.03, 10.297, 22.1], [-0.117, 5.049, 22.522], [2.284, 6.801, 20.518], [6.215, 1.522, 18.519], [10.17, 5.189, 16.565], [0.948, 5.263, 18.196], [2.451, 10.474, 18.366], [10.06, 10.298, 20.709], [6.204, 3.692, 16.547], [8.908, 0.544, 14.812], [4.808, 10.298, 20.713], [6.284, 6.797, 22.094], [2.324, 1.551, 22.477], [5.137, 8.547, 22.525], [7.468, 6.628, 18.372], [8.947, 1.548, 20.993], [1.017, 5.563, 15.28], [2.282, 3.302, 20.517], [7.535, 6.802, 20.507], [4.691, 5.023, 17.22], [3.945, 4.451, 12.849], [2.325, 8.55, 22.474], [3.696, 8.548, 21.003], [8.834, 8.43, 18.952], [4.855, 8.484, 17.334], [5.137, 5.048, 22.525], [7.576, 8.549, 22.462], [8.713, 5.0, 18.668], [10.061, 1.322, 16.393], [8.117, 10.195, 13.344], [-0.117, 8.547, 22.522], [4.808, 3.298, 20.713], [9.335, 7.17, 16.945], [6.284, 10.297, 22.095], [8.948, 8.548, 20.992], [8.341, 2.587, 16.472], [6.174, 9.512, 13.55], [3.691, 10.242, 16.799], [4.808, 6.797, 20.711], [3.695, 5.048, 21.004], [2.282, 10.304, 20.518], [3.377, 4.982, 18.896], [3.741, 2.438, 11.859], [0.379, 3.247, 16.705], [5.282, 1.618, 13.728], [5.679, 6.845, 14.588], [4.453, 5.353, 15.201], [4.489, 9.246, 12.002], [3.6, 6.82, 17.166], [2.616, 4.308, 14.706], [1.343, 8.352, 11.874], [7.226, 3.397, 14.029]]}, "notes_on_the_results": {"known_limit": "Where our DFT code holds a lanthanide's 4f shell in the core, it uses pslibrary's PAW files with an added f projector. That projector was set by agreement with VASP, so a repeat in VASP isn't wholly independent. "}, "run_times": ["melt and quench of 2 cells with the learned potential PET-MAD, 64 runs (154 atoms): 1,906 to 5,126 s each on 4 vCPUs (AMD EPYC, Intel Xeon).", "r²SCAN relaxation in our DFT code, 128 runs (154 atoms): 114 to 823 s each on 16 vCPUs (AMD EPYC, Intel Xeon).", "HSE06 single point in our DFT code, 4 runs (154 atoms): 477 to 564 s each on 16 vCPUs (AMD EPYC)."]}